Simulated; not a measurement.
{"formula": "LiAg3O2", "space_group": "Ibam", "property": "refractive index and optical absorption", "method": {"name": "r²SCAN by independent particles, moved to HSE06's gap, without excitons, local fields, phonons or spin–orbit coupling", "program": "dft", "known_error": "In our tests on 54 crystals with direct gaps over 1.2 eV, it missed the refractive index measured below the gap by 3% on average, while Abbe numbers were about a quarter too high, and absorption near the edge was often only half the measured."}, "notes": ["The onsets share the error of HSE06's gap. In our tests on 80 compounds of Cu or Ag, HSE06 missed the measured gap by 0.35 eV on average, and was usually too narrow.", "The remaining notes are on the crystal's structure and ground state.", "r²SCAN puts Cu's and Ag's filled d levels too high, so such a compound's gap is typically 0.8 to 1.5 eV too narrow, and can close."], "caution": "Some of these results are doubtful; see the notes after them.", "structure": {"cell": {"a": 5.963, "b": 9.948, "c": 5.657}, "sites": [["Li", "4a", 0, 0, 0.25], ["Ag", "4d", 0.5, 0, 0], ["Ag", "8e", 0.25, 0.25, 0.25], ["O", "8j", 0.1808, 0.0959, 0]], "relaxed_in": "r²SCAN", "starting_structure": "a measured one from the Crystallography Open Database"}, "values": {"refractive_index_at_long_wavelengths": 2.51, "electronic_permittivity": 6.29, "refractive_index_at_589_nm": 2.74, "refractive_index_at_589_nm_by_polarisation": {"along a": 2.68, "along b": 2.78, "along c": 2.77}, "birefringence_at_long_wavelengths": 0.061, "birefringence_at_589_nm": 0.101, "abbe_number": null, "onset_of_direct_absorption_at_1_per_μm_eV": 2.41, "onset_above_band_gap_eV": 0.57, "onset_of_direct_absorption_at_10_per_μm_eV": 3.22, "direct_absorption_at_589_nm_per_μm": 0.098, "efficiency_of_an_ideal_solar_cell_0.5_μm_thick_by_direct_absorption_percent": 12.3}, "ground_state": {"method": "r²SCAN", "program": "dft", "energy_above_hull_meV_per_atom": 0, "magnetic_order": "none"}, "notes_on_the_results": {"notes": ["Every transition is moved up by 0.82 eV, which makes the least direct gap 1.84 eV, as in HSE06. That is also its band gap.", "The transition across r²SCAN's least direct gap, at Γ, is forbidden or nearly so: its Kane energy 2|p|²/m is under 0.01 eV. The first transition at that point whose mean Kane energy is 1 eV or more lies 1.31 eV higher.", "Direct absorption that is under 1 per μm, but can still matter in a thick piece, begins at the least direct gap of 1.84 eV.", "Some polarisation reaches 1 per μm at 2.26 eV, and at 2.60 eV all of them do, a spread of 0.35 eV. By axis, it is first reached at 2.60 eV along a, 2.50 eV along b and 2.26 eV along c.", "Up to 9 eV, the mean ε₂, smoothed, has a peak of 12 at 4.7 eV.", "Light of 589 nm lies above the direct gap, so the index there is the real part of a complex one, which we haven't tested and which can change fast with the wavelength. The mean index rises by 0.2387 from 656 to 486 nm, for an Abbe number of 7.3, which doesn't count, since the crystal absorbs at or near those wavelengths.", "Sunlight (AM1.5G) offers 18.6 mA/cm² above the band gap of 1.84 eV, of which a film 500 nm thick on a mirror, with no reflection at its front, absorbs 8.8. With only the radiative loss of a perfect absorber with that gap, a film's efficiency would be 12.3%."]}, "run_times": {"this_property": ["HSE06 single point with band energies (12 atoms, 5×5×5 k-mesh, bands at 2 k-points): 36 s on 16 vCPUs (AMD EPYC).", "r²SCAN single point with independent-particle optics, 2 runs (12 atoms, 5×5×5 k-mesh): 12 s (1 k-point for the optics, 16 empty bands) and 2.3 min (37 empty bands) on 4 vCPUs (AMD EPYC).", "Together these used 20 vCPU-minutes."]}}